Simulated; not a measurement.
{"formula": "V3Br7Cl", "space_group": "P3m1", "property": "magnetic ordering temperature, exchange couplings and magnons", "method": {"name": "r²SCAN linear response, with a classical Monte Carlo", "program": "The DFT code and UppASD 6.0.2"}, "notes": ["These values belong to the calculated collinear order, which may well not be the real one, and another order would have others.", "The spins are turned slightly, with all the electrons free to relax, and the energy is mapped on E = −Σ J e·e over pairs of unit vectors, so a positive J favours parallel spins.", "The response leaves out the U with which the crystal was relaxed.", "The Curie–Weiss temperature is much rougher than an ordering temperature, and can have the wrong sign where couplings compete.", "A coupling's neighbours are the number of such pairs that an atom of its first site has, on average.", "The remaining notes are on the crystal's structure and ground state.", "r²SCAN+U+rVV10 can choose the wrong magnetic order, or give one to a crystal that really has none."], "caution": "Some of these results are doubtful; see the notes after them.", "values": {"curie_temperature_K": 76, "mean_field_temperature_K": 111, "curie_weiss_temperature_K": 111, "model_keeps_the_order": true, "magnon_bandwidth_meV": 37, "spin_wave_stiffness_meV_Å2": 78, "exchange_stiffness_pJ_per_m": 0.77, "mean_spins_with_what_they_induce_μB": {"V": 2.33}, "chief_couplings": [{"pair": "V–V", "distance_Å": 3.66, "neighbours": 2, "J_meV": 3.98}, {"pair": "V–V", "distance_Å": 3.73, "neighbours": 2, "J_meV": 6.33}, {"pair": "V–V", "distance_Å": 6.03, "neighbours": 2, "J_meV": 0.27}, {"pair": "V–V", "distance_Å": 6.4, "neighbours": 4, "J_meV": 1.6}, {"pair": "V–V", "distance_Å": 7.09, "neighbours": 4, "J_meV": 0.17}, {"pair": "V–V", "distance_Å": 7.39, "neighbours": 4, "J_meV": -0.39}, {"pair": "V–V", "distance_Å": 7.39, "neighbours": 2, "J_meV": 0.31}]}, "structure": {"cell": {"a": 7.394, "c": 6.034}, "sites": [["V", "3d", 0.1682, 0.8318, 0], ["Br", "1a", 0, 0, 0.2476], ["Br", "3d", 0.4954, 0.5046, 0.2389], ["Br", "3d", 0.8371, 0.1629, 0.7651], ["Cl", "1b", "1/3", "2/3", 0.7774]], "relaxed_in": "r²SCAN+U+rVV10 (U = 1 eV on V)", "starting_structure": "a guess, made by putting other elements into another crystal's structure, and relaxing or resizing it with learned potentials"}, "ground_state": {"method": "r²SCAN+U+rVV10", "program": "dft", "energy_above_hull_meV_per_atom": 16, "magnetic_order": "ferromagnetic", "kind_of_order_is_decided_in_this_method": false}, "notes_on_the_results": {"notes": ["An oxide or a halide without a gap is often a false metal, whose couplings can be far from the real crystal's.", "In this calculation it is a metal.", "All of one atom's couplings add up to: V +28.8 meV. The model fades them out between 12 and 24 Å, and each sum is of the faded ones, though the chief couplings are given whole.", "In the model this order is stable against every small turn, so no spiral, canting or other order lies lower.", "The magnons are from linear spin-wave theory without anisotropy. Their stiffness is the geometric mean of three principal values that run from 29 to 130 meV Å². The higher magnons would be broadened by the electrons' spin flips.", "The response is on a k-mesh of 384 points, with a smearing of 0.1 eV.", "A metal's distant couplings converge slowly. In our test on 142 metals of up to 16 atoms, by the force theorem, a k-mesh 1.5 times as fine, with the couplings faded out by 36 Å, changed the mean-field temperature by a median 1%. It changed those stiffnesses and magnon speeds that we would give as values by a median 3%, and one in ten by over 14%, and it reversed the order's stability against small turns in 9 of the metals.", "The remaining notes are on the crystal's structure and ground state.", "The magnetic order is undecided, since the lowest states are too close to rank with confidence.", "The ground state's Fermi level lies about 0.3 eV above a gap of about 0.6 eV, with 1 electron between them for every 11 atoms.", "The crystal comes out as a metal with its U, which suits insulators: a U favours moments, and an order of charges or orbitals that would open a gap can be missed."]}, "run_times": {"this_property": ["r²SCAN single point (11 atoms, 80 k-points, spin-polarised, light settings): 22 s on 4 vCPUs (Intel Xeon).", "r²SCAN single point with exchange couplings (11 atoms, 384 k-points, spin-polarised): 14 min on 8 vCPUs (Intel Xeon).", "UppASD, classical Heisenberg Monte Carlo temperature scan with the model's ground state and spin waves (3 spins and 921 couplings per cell, supercells of some thousands of spins): 1.8 min on 2 vCPUs (AMD EPYC).", "Together these used 2.0 vCPU-hours."]}}